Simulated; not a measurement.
{"formula": "SnSO4", "space_group": "P-1", "property": "surface energy and band edges", "of": {"face": "(0 1 0)", "termination": "O, with O at 0.09 Å and Sn at 0.18 Å beneath it as cut"}, "method": {"name": "r²SCAN+rVV10 on a slab, with HSE06 for the band edges that are marked so", "program": "dft", "known_error": "In our tests on ten faces, ionisation energies were on average 0.4 eV off in HSE06 and 0.8 in r²SCAN, and up to 1.1 and 1.7 too low (MgO), and seven faces' affinities 0.3 and 0.4 eV off on average, and up to 0.9 and 1.2; the surface energy is untested."}, "notes": ["The band edges are the crystal's own, and leave out the face's states in the gap.", "Layers, chains or molecules can stay where the learned potential left them, with forces under the limit, so the outer atoms' moves are unsure.", "The cut breaks 5.9 Sn–O (2.33 Å) bonds per nm², besides 5.9 Sn–O (2.90 Å) contacts, for the two new faces together.", "The slab is bare and stoichiometric. A learned potential (PET-OMat) chose its cut and starting positions, from which r²SCAN+rVV10 relaxed it, with its middle held. A reconstruction may have been missed.", "The values leave out spin–orbit coupling.", "The remaining notes are on the crystal's structure and ground state.", "The gap in r²SCAN+rVV10 is typically 20 to 30% too narrow, by our tests."], "caution": "Some of these results are doubtful; see the notes after them.", "structure": {"cell": {"a": 4.79, "b": 4.966, "c": 7.246, "alpha": 96.71, "beta": 100.67, "gamma": 88.03}, "sites": [["Sn", "2i", 0.2298, 0.6949, 0.6991], ["S", "2i", 0.257, 0.8122, 0.191], ["O", "2i", 0.0346, 0.1766, 0.7708], ["O", "2i", 0.2642, 0.6764, 0.9999], ["O", "2i", 0.359, 0.0962, 0.2096], ["O", "2i", 0.4431, 0.6576, 0.3305]], "relaxed_in": "r²SCAN+rVV10", "starting_structure": "a calculated one from the Materials Project", "slab": {"atoms": 60, "thickness_A": 24.7, "surface_cell": {"a": 4.79, "b": 7.25, "gamma": 100.7}}}, "values": {"surface_energy_J_per_m2": 0.34, "ionisation_energy_eV": 5.98, "electron_affinity_eV": 2.22, "ionisation_energy_hse06_eV": 6.34, "electron_affinity_hse06_eV": 1.87, "gap_at_face_eV": 3.59, "empty_surface_states_below_conduction_bottom_eV": 0.17, "tensile_surface_stress_averaged_over_directions_N_per_m": 1.0, "outer_atoms_move_out_from_slab_middle_A": {"O": -0.07}}, "ground_state": {"method": "r²SCAN+rVV10", "program": "dft", "energy_above_hull_meV_per_atom": 72, "magnetic_order": "none"}, "notes_on_the_results": {"notes": ["Relaxing moves O atoms by up to 1.5 Å, so the values are of a face that has rearranged, and may no longer end as it was cut.", "The surface energy isn't converged with thickness: a thinner slab gives 0.23 J/m².", "The remaining notes are on the crystal's structure and ground state.", "The crystal's relaxation began in space group P-1 with 24 atoms in the primitive cell, and ended within 0.03 Å of a smaller cell in that group.", "Another structure of this formula, a measured one (COD 2106908) in space group Pnma, lies 18 meV per atom below the crystal."]}, "run_times": {"this_property": ["The learned potential PET-OMat, first guess at the structure, which DFT may not use (12 atoms): 14 s on 4 vCPUs (AMD EPYC).", "The learned potential PET-OMat, screening and relaxations of candidate slabs, 3 runs (at most 128 atoms): from 81 s (1 face) to 6.9 min (14 faces) on 16 vCPUs (Intel Xeon), summing to 10 min.", "r²SCAN+rVV10 relaxation in a fixed cell, 8 runs (cell with vacuum): from 18 s (24 atoms, 16 k-points, 9 steps) to 58 s (60 atoms, 12 k-points, 12 steps) on 16 vCPUs, summing to 5.0 min.", "r²SCAN+rVV10 single point, 11 runs: from 5 s (12 atoms, 105 k-points) to 27 s (60 atoms, 15 k-points, cell with vacuum) on 16 vCPUs (AMD EPYC), summing to 2.5 min.", "r²SCAN+rVV10 single point, 4 runs: from 12 s (12 atoms, 100 k-points) to 20 s (24 atoms, 9 k-points, cell with vacuum) on 4 vCPUs (AMD EPYC), summing to 63 s.", "r²SCAN+rVV10 single point with band energies, 4 runs (cell with vacuum): from 29 s (60 atoms, 15 k-points, bands at 29 k-points) to 59 s (60 atoms, 15 k-points, bands at 22 k-points) on 16 vCPUs (AMD EPYC), summing to 2.6 min.", "r²SCAN+rVV10 single point with band energies, 2 runs (12 atoms, bands at 1 k-point): 7 s (36 k-points) and 9 s (54 k-points) on 4 vCPUs (AMD EPYC).", "HSE06 single point with band energies (12 atoms, 36 k-points, bands at 5 k-points): 15 s on 16 vCPUs (AMD EPYC).", "HSE06 single point, 4 runs (cell with vacuum): from 93 s (24 atoms, 9 k-points) to 6.3 min (36 atoms, 6 k-points) on 16 vCPUs (AMD EPYC), summing to 16 min.", "Together these used 9.7 vCPU-hours.", "These runs were for 4 cuts of its faces together."]}}